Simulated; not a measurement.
{"formula": "TlGaSe2", "space_group": "I4/mcm", "property": "refractive index and optical absorption", "method": {"name": "r²SCAN+rVV10 by independent particles, moved to HSE06's gap, without excitons, local fields, phonons or spin–orbit coupling", "program": "dft", "known_error": "In our tests on 54 crystals with direct gaps over 1.2 eV, it missed the refractive index measured below the gap by 3% on average, while Abbe numbers were about a quarter too high, and absorption near the edge was often only half the measured."}, "notes": ["If p, d or f levels of Tl form a band edge, spin–orbit coupling mixes them, which can brighten a weak or forbidden transition, though not one that parity forbids, and can shrink the spread between polarisations.", "The onsets share the error of HSE06's gap. In our tests on 56 compounds of Tl, Pb or Bi, HSE06 without spin–orbit coupling missed the measured gap by 0.5 eV on average, and was usually too wide.", "Coordinates of k are in the reciprocal axes of the conventional cell.", "The remaining notes are on the crystal's structure and ground state.", "The measured crystal that matches it was made under high pressure, and may be only metastable at normal pressure.", "Without spin–orbit coupling, a narrow gap in r²SCAN+rVV10 of a compound of Sb, Te, Hg or Tl can be too wide as well as too narrow.", "With spin–orbit coupling a gap in r²SCAN+rVV10 is usually too narrow, so it needn't be nearer the real one than the gap without."], "caution": "Some of these results are doubtful; see the notes after them.", "structure": {"cell": {"a": 8.025, "c": 6.42}, "sites": [["Tl", "4a", 0, 0, 0.25], ["Ga", "4b", 0, 0.5, 0.25], ["Se", "8h", 0.1613, 0.6613, 0]], "relaxed_in": "r²SCAN+rVV10", "starting_structure": "a measured one from the Crystallography Open Database"}, "values": {"refractive_index_at_long_wavelengths": 2.94, "electronic_permittivity": 8.62, "refractive_index_at_589_nm": 3.36, "refractive_index_at_589_nm_by_polarisation": {"across c": 3.34, "along c": 3.41}, "birefringence_at_long_wavelengths": 0.153, "birefringence_at_589_nm": 0.066, "abbe_number": null, "onset_of_direct_absorption_at_1_per_μm_eV": 2.0, "onset_above_band_gap_eV": 1.08, "onset_of_direct_absorption_at_10_per_μm_eV": 2.62, "direct_absorption_at_589_nm_per_μm": 1.4, "efficiency_of_an_ideal_solar_cell_0.5_μm_thick_by_direct_absorption_percent": 9.6}, "measured": ["Measured on TlGaSe2 (C2/c): electronic permittivity 7.84 (in the basal plane, 300 K, Wemple-DiDomenico fit to the visible and near-infrared index).", "Measured on TlGaSe2 (C2/c): refractive index 2.9 (single crystal, at 633 nm, light polarisation listed as parallel, [001] acoustic wave).", "Measured on TlGaSe2 (C2/c): refractive index 2.91 (at 700 nm, in the basal plane, 300 K, reflection and transmission).", "Measured on TlGaSe2 (C2/c): refractive index 2.82 (at 1100 nm, in the basal plane, 300 K, reflection and transmission)."], "ground_state": {"method": "r²SCAN+rVV10", "program": "dft", "energy_above_hull_meV_per_atom": 0, "magnetic_order": "none"}, "notes_on_the_results": {"notes": ["Every transition is moved up by 0.19 eV, which makes the least direct gap 0.93 eV, as in HSE06. That is also its band gap.", "The transition across r²SCAN+rVV10's least direct gap, at the zone-boundary point k = (1, 0, 0), is forbidden or nearly so: its Kane energy 2|p|²/m is under 0.01 eV. The first transition at that point whose mean Kane energy is 1 eV or more lies 1.77 eV higher.", "Direct absorption that is under 1 per μm, but can still matter in a thick piece, begins at the least direct gap of 0.93 eV.", "Some polarisation reaches 1 per μm at 1.90 eV, and at 2.54 eV all of them do, a spread of 0.64 eV. By axis, it is first reached at 1.90 eV across c and 2.54 eV along c.", "Up to 8 eV, the mean ε₂, smoothed, has a peak of 14 at 4.0 eV.", "Light of 589 nm lies above the direct gap, so the index there is the real part of a complex one, which we haven't tested and which can change fast with the wavelength. The mean index rises by 0.4445 from 656 to 486 nm, for an Abbe number of 5.3, which doesn't count, since the crystal absorbs at or near those wavelengths.", "Sunlight (AM1.5G) offers 51.9 mA/cm² above the band gap of 0.93 eV, of which a film 500 nm thick on a mirror, with no reflection at its front, absorbs 17.1. With only the radiative loss of a perfect absorber with that gap, a film's efficiency would be 9.6%.", "Spin–orbit coupling, which is left out, narrows the least direct gap by 0.21 eV, and may move the onsets by as much. The absorption at 589 nm could then be much stronger."]}, "run_times": {"this_property": ["HSE06 single point with band energies (8 atoms, 5×5×5 k-mesh, bands at 2 k-points): 33 s on 16 vCPUs (AMD EPYC).", "r²SCAN+rVV10 single point with independent-particle optics, 2 runs (8 atoms, 192 k-points): 17 s (1 k-point for the optics, 13 empty bands) and 3.3 min (38 empty bands) on 4 vCPUs (AMD EPYC).", "Together these used 23 vCPU-minutes."]}}